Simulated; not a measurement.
{"formula": "Na2LaYF8", "space_group": "I-4m2", "property": "spin–orbit splittings at the band edges", "method": {"name": "r²SCAN with spin–orbit coupling", "program": "dft", "known_error": "In our tests on 11 semiconductors with no atom heavier than tellurium, r²SCAN's split-off energies were typically 5% under the measured ones (in Carrier and Wei, arXiv:cond-mat/0403409), while its gaps are usually too narrow, and its spin splittings have had only one test against measurement (Sakano et al., arXiv:1205.3005)."}, "notes": ["The bands, and so the gap, were made self-consistent with spin–orbit coupling, with no atom moved.", "The remaining notes are on the crystal's structure and ground state.", "The gap of a halide in r²SCAN is typically 25 to 35% too narrow, by our tests."], "values": {"r²SCAN_gap_without_the_coupling_eV": 7.43, "r²SCAN_gap_with_the_coupling_eV": 7.4, "valence_top_at": "Γ", "conduction_bottom_at": "Γ", "valence_spin_splitting_meV": 0, "valence_spin_splitting_coefficient_α_eV_Å": "under 0.05", "conduction_spin_splitting_meV": 5, "conduction_spin_splitting_coefficient_α_eV_Å": "under 0.05"}, "structure": {"cell": {"a": 5.52, "c": 11.04}, "sites": [["Na", "2a", 0, 0, 0], ["Na", "2c", 0, 0.5, 0.25], ["La", "2b", 0, 0, 0.5], ["Y", "2d", 0, 0.5, 0.75], ["F", "16j", 0.2368, 0.2601, 0.6294]], "relaxed_in": "r²SCAN", "starting_structure": "a calculated one from the Alexandria database"}, "ground_state": {"method": "r²SCAN", "program": "dft", "energy_above_hull_meV_per_atom": 26, "magnetic_order": "none"}, "notes_on_the_results": {"notes": ["Without the coupling, neither edge is a threefold level that lies clear of the other bands, so no split-off energy is given.", "Spins at the valence edge: the band's two branches lie within 1 meV of each other. Near Γ they have no splitting that is linear in k, or one with a coefficient under 0.05 eV Å. The fit gives about 0.007, which is too small to be resolved here.", "Spins at the conduction edge: the band's two branches lie 4.6 meV apart. The edge lies 0.080 Å⁻¹ from Γ, where time reversal makes them meet, and under 1 meV lower than the band there. Near Γ they have no splitting that is linear in k, or one with a coefficient under 0.05 eV Å. The fit gives about 0.031, which is too small to be resolved here."]}, "run_times": {"this_property": ["r²SCAN+SOC single point with band energies (12 atoms, 75 k-points, with a search for the band edges over many further k-points): 22 s on 16 vCPUs (AMD EPYC)."]}}